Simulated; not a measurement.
{"formula": "Rh4Pd", "space_group": "Immm", "property": "optical response and colour of a metal", "method": {"name": "r²SCAN", "program": "dft", "known_error": "In our tests on 21 metals, its reflectance near 633 nm missed the measured one by 4 percentage points in the median, but by 19 to 28 in copper, TiN and AuAl₂, and in an earlier test by 38 in VN."}, "notes": ["The spectrum is that of independent particles, without local fields or spin–orbit coupling. The free electrons' damping isn't calculated, but taken as 0.1 eV. The transitions between bands are smeared by 0.1 eV, and their lifetimes, which would smooth peaks and dips, are left out.", "A reflectance is a flat surface's at normal incidence, and the colour is that of its mirror reflection in daylight. They and ε are means over polarisations. The film is free-standing and has that mean ε, and the sunlight is AM1.5G. The sphere is far smaller than the wavelength, and a value for a range is a mean over photon energy. The dip is the lowest clear local minimum from 390 to 750 nm, and its place is only rough.", "The lowest plasmon is taken as the first energy at which ε₁ rises through zero with an ε₂ under 2, or under 5 if that zero is sharp. The strongest peak of energy loss can lie far higher. Over 8 eV ε₁ often grazes zero, so the plasmon can be many eV wide, and another zero could have counted. Its energy hasn't been tested against measurement."], "structure": {"cell": {"a": 2.703, "b": 3.813, "c": 13.529}, "sites": [["Rh", "4i", 0, 0, 0.2014], ["Rh", "4i", 0, 0, 0.398], ["Pd", "2a", 0, 0, 0]], "relaxed_in": "r²SCAN", "starting_structure": "a calculated one from the Alexandria database"}, "values": {"unscreened_plasma_energy_of_free_electrons_eV": 7.51, "least_unscreened_plasma_energy_over_polarisations_eV": 6.9, "polarisation_of_plasmon_and_onset": "along a", "lowest_plasmon_eV": 8.83, "interband_onset_eV": null, "reflectance_percent": {"450 nm": 77, "550 nm": 81, "633 nm": 83, "650 nm": 83}, "permittivity_at_633_nm": {"ε1": -36, "ε2": 28}, "dip_in_reflectance": {"wavelength_nm": 410, "reflectance_percent": 75}, "interband_ε2": {"0.5 eV": 228, "0.75 eV": 98, "1 eV": 67, "1.25 eV": 50, "1.5 eV": 42, "2 eV": 26, "3 eV": 15, "5 eV": 3.8}, "plasmonic_quality_−ε1/ε2_at_633_nm": 1.3, "colour_CIELAB": {"L*": 92, "a*": 0, "b*": 3, "C*": 3}, "sunlight_absorbed_by_an_opaque_piece_percent": 16, "daylight_through_a_10_nm_film_percent": 12, "width_of_hyperbolic_range_eV": 0.0, "absorption_of_a_small_sphere_in_water_um2_per_um3": {"400 to 700 nm": 6.8, "700 to 1350 nm": 1.4}, "mean_interband_ε2_from_800_to_2500_nm": 82}, "ground_state": {"method": "r²SCAN", "program": "dft", "energy_above_hull_meV_per_atom": 54, "magnetic_order": "none"}, "notes_on_the_results": {"notes": ["The free electrons' plasma energy is 7.51 eV (8.1 along a, 7.5 along b and 6.9 along c). The plasmon is given for light polarised along a, where the crystal conducts best. With the transitions between bands, the lowest plasmon lies at 8.83 eV, where that polarisation's ε₁ rises through zero and ε₂, with the free electrons' part, is 1.2.", "For light polarised along a, the ε₂ of the transitions between bands is already over 1 at 0.3 eV, the lowest energy that is looked at, so no onset is given. A clear window, in which it stays under 1 just above the plasmon, is looked for only where the plasmon lies under 5 eV.", "The absorption of a small sphere of it in water has no strong, clear peak between 0.5 and 5 eV, but rises to 97 μm² per μm³ by 5 eV. The sphere's plasmon needs ε₁ near −3.5 and a small ε₂."]}, "run_times": {"this_property": ["r²SCAN single point with independent-particle optics (5 atoms, 972 k-points, 486-point k-mesh for the optics, 94 bands, k·p interpolation between the k-points): 1.7 min on 4 vCPUs (AMD EPYC)."]}}